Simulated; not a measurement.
{"formula": "La5NiPb3", "space_group": "P6_3/mcm", "property": "surface energy and work function", "of": {"face": "(1 1 -2 2)", "termination": "Pb, with 2 La at 0.12 Å beneath it as cut"}, "method": {"name": "r²SCAN on a slab", "program": "dft"}, "notes": ["The cut breaks 15.0 La–Pb (3.36 to 3.96 Å), 10.0 La–La (3.63 to 4.17 Å) and 3.0 La–Ni (2.91 Å) bonds per nm², for the two new faces together.", "The slab is bare and stoichiometric. A learned potential (PET-OMat) chose its cut and starting positions, from which r²SCAN relaxed it.", "The values leave out spin–orbit coupling."], "caution": "Some of these results are doubtful; see the notes after them.", "values": {"surface_energy_J_per_m2": null, "work_function_eV": null}, "structure": {"cell": {"a": 9.609, "c": 7.253}, "sites": [["La", "4d", "1/3", "2/3", 0], ["La", "6g", 0.2369, 0, 0.25], ["Ni", "2b", 0, 0, 0], ["Pb", "6g", 0.5981, 0, 0.25]], "relaxed_in": "r²SCAN", "starting_structure": "a calculated one from the Materials Project", "slab": {"atoms": 72, "thickness_A": 11.6, "surface_cell": {"a": 12.04, "b": 16.64, "gamma": 90.0}}}, "ground_state": {"method": "r²SCAN", "program": "dft", "energy_above_hull_meV_per_atom": 42, "magnetic_order": "ferromagnetic", "kind_of_order_is_decided_in_this_method": false}, "notes_on_the_results": {"notes": ["More than 3.5 Å below the face, neighbouring atoms move 0.6 Å against each other as the slab relaxes, so it may no longer be a piece of this crystal. So its figures are unreliable, and none is given as a value.", "The remaining notes are on the crystal's structure and ground state.", "The magnetic order is undecided, since the lowest states are too close to rank with confidence. DFT often gives a metal weak moments that the real one lacks, so this one's may not be real."], "on_the_method": {"known_error": "None applies, since it gives no value."}}, "run_times": {"this_property": ["The learned potential PET-OMat, first guess at the structure, which DFT may not use (18 atoms): 9 s on 4 vCPUs (Intel Xeon).", "The learned potential PET-OMat, screening and relaxations of candidate slabs, 3 runs (at most 96 atoms): from 1.9 min (1 face) to 7.0 min (12 faces) on 16 vCPUs (AMD EPYC), summing to 11 min.", "r²SCAN relaxation in a fixed cell, 4 runs (spin-polarised, cell with vacuum): from 1.8 min (36 atoms, 20 k-points, 6 steps) to 13 min (72 atoms, 9 k-points, 11 steps) on 16 vCPUs, summing to 22 min.", "r²SCAN relaxation in a fixed cell (72 atoms, 12 k-points, spin-polarised, cell with vacuum, 11 steps): 10 min on 32 vCPUs (AMD EPYC).", "r²SCAN single point, 9 runs (spin-polarised): from 1.8 min (18 atoms, 324 k-points) to 19 min (72 atoms, 24 k-points, cell with vacuum) on 16 vCPUs, summing to 58 min.", "Together these used 30 vCPU-hours.", "These runs were for 5 cuts of its faces together."]}}